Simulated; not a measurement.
{"formula": "TlAgNpS3", "space_group": "Cmcm", "property": "band gap", "method": {"name": "HSE06, without phonons or spin–orbit coupling", "program": "dft", "known_error": "We have no test on such magnets, and in our tests on four magnetic dioxides of actinides HSE06 missed the measured gap by 0.3 eV on average."}, "notes": ["Whether the gap is direct is judged in the zone of the magnetic cell, which is twice as large as the crystal's primitive cell and folds its bands.", "Spin–orbit coupling, which is left out, splits a partly filled f shell, and may change this gap markedly.", "The remaining notes are on the crystal's structure and ground state.", "A partly filled 5f shell has several states in r²SCAN, and a calculation can end in one that is up to 0.1 eV per atom above the lowest, with another gap and another ranking of the magnetic orders.", "The ground state's moments on neptunium are the spins alone, without the orbital moments that spin–orbit coupling brings. The real moments on neptunium, and their order, may be quite different, or they may vanish.", "r²SCAN puts the filled 5f levels of neptunium too high and the empty ones too low, so the real gap may be much wider than r²SCAN's.", "r²SCAN can choose the wrong magnetic order, or give one to a crystal that really has none."], "values": {"band_gap_eV": 1.84, "gap_type": "indirect", "least_direct_gap_eV": 1.97, "band_gap_with_spin_orbit_eV": null}, "structure": {"cell": {"a": 4.086, "b": 13.885, "c": 10.577}, "sites": [["Tl", "4c", 0, 0.2718, 0.25], ["Ag", "4c", 0, 0.563, 0.25], ["Np", "4a", 0, 0, 0], ["S", "4c", 0, 0.9452, 0.25], ["S", "8f", 0, 0.3724, 0.5329]], "relaxed_in": "r²SCAN", "starting_structure": "a calculated one from the Open Quantum Materials Database"}, "ground_state": {"method": "r²SCAN", "program": "dft", "energy_above_hull_meV_per_atom": 0, "band_gap_eV": 0.96, "band_gap_with_spin_orbit_eV": 0.9, "magnetic_order": "antiferromagnetic"}, "notes_on_the_results": {"notes": ["HSE06 with spin–orbit coupling isn't set up here for magnets. The change that the coupling makes in r²SCAN would leave a gap of 1.77 eV, but what it does to this partly filled shell there needn't hold in HSE06."]}, "run_times": {"this_property": ["HSE06 single point with band energies, 2 runs (24 atoms, 12 k-points, bands at 8 k-points, spin-polarised): 13 to 21 min each on 32 vCPUs.", "PBEsol+U single point, 2 runs (24 atoms, 4 k-points, spin-polarised): 40 s to 3.0 min each on 4 vCPUs (Intel Xeon).", "PBEsol+U search for the lowest filling of the orbitals (24 atoms, 4 k-points, spin-polarised, light settings): 6.4 min on 4 vCPUs (AMD EPYC).", "Together these used 19 vCPU-hours."]}}